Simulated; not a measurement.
{"formula": "CaNi3Cu2", "space_group": "P6/mmm", "property": "relaxed structure and formation energy", "method": {"name": "r²SCAN", "program": "dft", "known_error": "On magnetic metals in our tests, it missed measured formation enthalpies by 0.08 eV per atom and volumes by 2% on average. Its competing phases and elements may have used any of our builds. Put on one zero, their energies agreed within 0.13 meV per atom in nine of ten, but about one magnetic run in fifty ended in another state."}, "notes": ["A learned potential took the relaxation's first steps, and DFT finished it. No distortion of lower symmetry was looked for, except any that an order of spins or orbitals brings, so the crystal may be unstable against one.", "The hull is built from a list of measured and predicted phases of these elements, in the same method. Most of those were relaxed by a learned potential and then loosely by DFT, which in a few left the potential's cell as it was.", "In our tests the cohesive energies of 22 transition metals missed by 0.4 eV per atom on average, and a compound carries its elements' errors in proportion.", "The states at the Fermi level are averaged over about 0.1 eV.", "The formation energy is relative to fcc Ca, ferromagnetic fcc Ni and fcc Cu.", "Our list of phases has no other structure of this formula, so none was compared."], "caution": "Some of these results are doubtful; see the notes after them.", "structure": {"cell": {"a": 4.916, "c": 3.945}, "sites": [["Ca", "1a", 0, 0, 0], ["Ni", "3g", 0.5, 0, 0.5], ["Cu", "2c", "1/3", "2/3", 0]], "relaxed_in": "r²SCAN", "before_relaxation": {"source": "a calculated one from the Open Quantum Materials Database", "space_group": "P6/mmm", "cell": {"a": 4.946, "c": 3.995}, "sites": [["Ca", "1a", 0, 0, 0], ["Ni", "3g", 0.5, 0, 0.5], ["Cu", "2c", "1/3", "2/3", 0]]}}, "values": {"formation_energy_eV_per_atom": -0.087, "energy_above_hull_meV_per_atom": 11, "cohesive_energy_eV_per_atom": 4.06, "band_gap_eV": 0.0, "states_at_fermi_level_per_eV_per_atom": 0.71, "unenhanced_sommerfeld_coefficient_mJ_per_K2_per_mol_of_atoms": 1.68, "density_g_per_cm3": 6.9, "volume_Å3_per_atom": 13.76, "magnetic_order": "ferromagnetic", "kind_of_order_is_decided_in_this_method": false, "net_moment_μB_per_formula_unit": 0.6, "dimensions_of_bonding": 3, "is_polar": false, "nearest_neighbours_Å": {"Ni–Cu": 2.43, "Ca–Cu": 2.84}, "neighbours": {"Ca": "6 Cu at 2.84 Å and 12 Ni at 3.15 Å", "Ni": "4 Cu at 2.43 Å, 4 Ni at 2.46 Å and 4 Ca at 3.15 Å [icosahedron]", "Cu": "6 Ni at 2.43 Å, 3 Cu at 2.84 Å and 3 Ca at 2.84 Å"}, "shortest_distances_of_other_pairs_Å": {"Ca–Ca": 3.95}, "lowest_mixture_of_other_formulas": [{"formula": "CaNi4Cu", "space_group": "P-6m2", "share_of_atoms": 0.667, "formation_energy_eV_per_atom": -0.09, "structure_is_by_analogy": true}, {"formula": "CaNiCu4", "space_group": "P-6m2", "share_of_atoms": 0.333, "formation_energy_eV_per_atom": -0.116, "structure_is_by_analogy": true}], "energy_above_that_mixture_meV_per_atom": 11}, "notes_on_the_results": {"notes": ["The relaxed crystal is itself among the listed phases, one from OQMD.", "The magnetic order is undecided, since the lowest states are too close to rank with confidence. DFT often gives a metal weak moments that the real one lacks, so this one's may not be real."]}, "run_times": {"relaxation_and_ground_state": ["The learned potential PET-OMat, first guess at the structure, which DFT may not use (6 atoms): 8 s on 4 vCPUs (AMD EPYC).", "r²SCAN single point, 13 runs: from 6 s (6 atoms, 441 k-points, light settings) to 55 s (12 atoms, 245 k-points, spin-polarised, light settings) on 4 vCPUs (AMD EPYC), summing to 4.6 min.", "r²SCAN relaxation, 2 runs (6 atoms): 7 s (1,300 k-points, 4 steps) and 9 s (640 k-points, spin-polarised, 5 steps) on 16 vCPUs (AMD EPYC).", "r²SCAN single point with band energies (6 atoms, 1,300 k-points, bands at 234 k-points, spin-polarised): 10 s on 16 vCPUs (AMD EPYC).", "Together these used 26 vCPU-minutes."]}}